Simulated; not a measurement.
{"step": "Ru(cod)(CO)2* → Ru(CO)2* + cod*", "abbreviations": {"cod": "1,5-cyclooctadiene, C8H12"}, "face": "Ru(0001)", "about": "Part of a network of reactions for the thermal atomic layer deposition of Ru on itself. The slab was cut from the crystal at rev-vdW-DF2's lattice (a = 2.711, c = 4.276 Å), and is 6.4 Å thick, with its lowest 50% of atoms held. In rev-vdW-DF2's tests of this slab with Cl, CO and an adatom, a finer k-mesh than the energies' moved an energy of adsorption by up to 0.01 eV (0.5%), a wider cell (where the site was the same) by 0.01 eV (0.6%), and more held layers by 0.07 eV (3.3%), where the percentages are of those energies' mean size.", "method": "Plane-wave PAW DFT in our DFT code. rev-vdW-DF2 made the structures and vibrations, from starts that learned potentials proposed, and r²SCAN+rVV10, optB88-vdW and RPBE are single points on those structures. optB88-vdW is close kin to rev-vdW-DF2, so their agreement shows little, and RPBE has no dispersion, so it binds large fragments too weakly. A star marks what is adsorbed. Each fragment is alone in its cell on a clean face, where a film that grows is crowded and rough. Energies are electronic, with no zero-point energy unless they say so. The slab is Ru100, with its lowest 50 atoms held, in a cell of 1.59 nm² by 25 Å, with a dipole correction. Its k-mesh is 2×2 shifted for structures and 3×3 shifted for energies, which are extrapolated from a Gaussian smearing of 0.2 eV. Each energy had a search for lower electronic states. rev-vdW-DF2's also tested for a magnet, and the other methods have spin only where it found one. Wavenumbers are with the slab held still, so by the reduced mass the stretch of a bond to one of its atoms is too low, by up to about half where that atom is much the lighter. Reactants and products are each at their lowest found, and apart, from runs that aren't among those timed here. Atoms count as bonded within 1.22 times the sum of their covalent radii plus 0.1 Å, and hollows of different stacking aren't told apart.", "search": "The learned potential PET-MAD began 32 scans, and refined the lowest, which it also tried at 24 other places. Another learned potential climbed from 32 copies of the lowest tops. DFT tried 2 of the lowest paths, and a lower one may exist. Moves between sites and conformers are taken to be faster than the step. One calculator jumped between all these structures, which is the likely cause of any warning on its trajectory's energy.", "known_errors": ["Against 15 barriers of small molecules on Ru, Rh, Ir and NiAl, derived from measurements (three are those of functionals that match molecular beams, one of them RPBE), the mean absolute error was 0.41 eV (46% of the mean size) in rev-vdW-DF2, 0.50 (55%) in r²SCAN+rVV10, 0.35 (39%) in optB88-vdW and 0.16 (18%) in RPBE. On average rev-vdW-DF2 put the 7 from the gas 0.56 eV (77%) too low, the 5 splittings on the surface 0.29 eV (31%) too low and the 3 recombinations 0.28 eV (22%) too high. In rev-vdW-DF2, 29 differences between them of over 0.2 eV (0.87 on average) were 58% off, and 86% had the right sign. So rev-vdW-DF2 missed our pass mark (0.2 eV and 25%, with differences under 50% off and 85% right in sign). RPBE met it. Trends between faces are barely tested. No measured case had a halogen, a precursor or a large ligand, or was on Mo or a silicide.", "In all 26 whole reactions that were checked against tabulated enthalpies (of metal halides, carbonyls and RuO₄), all four methods put the way from the gaseous precursor to the film too far uphill, by a mean 1.6 to 1.9 eV a molecule (47% to 57% of the mean size). Their spread doesn't show this error, and how it's shared among the steps is unknown.", "A random 162 steps were searched again on PET-MAD alone, about three times as hard and from another seed. In rev-vdW-DF2 its top was over 0.1 eV lower (about 14% of a typical barrier) in 24, and that much higher in 11. Only 10 of the lower ones were converged saddles that lead to the products, and those were at most 0.5 eV lower.", "As a test of the program alone, VASP made r²SCAN+rVV10 single points on the same structures for 1099 steps of smaller fragments without spin. Its barriers differed from our DFT code's by a mean 0.004 eV (0.6% of their mean size), and by at most 0.03."], "outcome": "The top is a saddle that was converged on DFT's forces, with a negative curvature along its mode. DFT relaxations from its two sides gave the structures before and after it. Those could stop at 0.05 eV/Å, so either may be a shelf and no true minimum. It's the highest point of a path of several stages, not all of which DFT followed. The saddle's mode hardly changes the reacting Ru–C distance, so it's mainly another motion, such as a turn, a slide or an approach to the slab.", "top_above_the_reactants_eV": {"rev-vdW-DF2": 1.9, "r²SCAN+rVV10": 1.86, "optB88-vdW": 1.85, "RPBE": 2.19, "range": "0.34 eV, 17% of their mean size (0.05 eV without RPBE)"}, "reaction_energy_eV": {"rev-vdW-DF2": 0.0, "r²SCAN+rVV10": -0.22, "optB88-vdW": 0.28, "RPBE": 0.77, "range": "0.99 eV, 312% of their mean size (0.50 eV without RPBE)", "signs": "differ"}, "rates": {"about": "By transition-state theory, at kT/h over the highest in free energy of the top and the two sides, with no tunnelling, diffusion or count of equivalent paths. Where two fragments meet, a constant is per site, and is to be multiplied by both coverages. The adsorbate's atoms vibrate harmonically on a rigid slab, with imaginary modes and those under 50 cm⁻¹ raised to that, which understates the entropy of what is loosely bound.", "°C": [200, 300, 400], "forward": {"rev-vdW-DF2_zero_point_change_to_the_top_eV": -0.15, "rev-vdW-DF2_prefactor_over_the_top_at_300_°C_per_s": "1.1e+14", "log10_rate_constant_per_s": {"rev-vdW-DF2": [-4.8, -1.4, 1.0], "r²SCAN+rVV10": [-4.3, -1.1, 1.3], "optB88-vdW": [-4.2, -0.9, 1.4], "RPBE": [-7.8, -3.9, -1.2], "range": [3.6, 3.0, 2.6], "range_without_RPBE": [0.6, 0.5, 0.4]}}, "backward": {"rev-vdW-DF2_zero_point_change_to_the_top_eV": 0.08, "rev-vdW-DF2_prefactor_over_the_top_at_300_°C_per_s": "3.4e+14", "log10_rate_constant_per_s": {"rev-vdW-DF2": [-6.6, -2.9, -0.2], "r²SCAN+rVV10": [-8.6, -4.5, -1.6], "optB88-vdW": [-3.1, 0.1, 2.3], "RPBE": [-1.6, 1.3, 3.3], "range": [7.0, 5.8, 4.9], "range_without_RPBE": [5.5, 4.6, 3.9]}}}, "in_rev-vdW-DF2": {"apart": {"Ru(cod)(CO)2*": "Ru to 3 Ru; C to 3 Ru (×2); O to 1 Ru (×2)", "Ru(CO)2*": "Ru to 3 Ru; C to 2 Ru; O to 1 Ru; C to 3 Ru", "cod*": "C to 2 Ru (×4); H to 1 Ru (×4)"}, "along_the_path": {"before": {"eV_against_the_top_on_the_structures_mesh": -0.47, "parting_Ru1–C2_Å": 2.38, "bonded": "Ru to 3 Ru; C to 1 Ru (×4); C to 2 Ru; H to 1 Ru (×2)"}, "top": {"eV_against_the_top_on_the_structures_mesh": 0.0, "parting_Ru1–C2_Å": 2.58, "bonded": "Ru to 4 Ru; C to 1 Ru (×4)"}, "after": {"eV_against_the_top_on_the_structures_mesh": -0.98, "parting_Ru1–C2_Å": 3.13, "bonded": "Ru to 3 Ru; C to 1 Ru (×6); C to 2 Ru; H to 1 Ru"}}, "at_the_top": {"bonds_to_the_slab_Å": {"Ru1–Ru(s)": [2.5, 2.63, 2.98, 3.11], "C2–Ru(s)": [2.27], "C4–Ru(s)": [2.23], "C12–Ru(s)": [2.51], "C24–Ru(s)": [2.01]}, "own_bonds_Å": {"C2–C4": 1.47, "C4–H5": 1.14, "C4–C6": 1.54, "C6–C9": 1.55, "C9–C12": 1.5, "C12–C14": 1.36, "C14–C16": 1.5, "Ru1–C19": 2.44, "C2–C19": 1.52, "C16–C19": 1.54, "Ru1–H21": 1.88, "C19–H21": 1.16, "Ru1–C22": 1.86, "C22–O23": 1.17, "Ru1–C24": 2.03, "C24–O25": 1.19}, "bader_charge_e": -0.57, "bader_charges_e": {"Ru1": 0.42, "C2": -0.18, "C4": -0.19, "C6": 0.03, "C9": 0.02, "C12": -0.12, "C14": -0.05, "C16": 0.04, "C19": -0.02, "C22": 0.82, "O23": -1.12, "C24": 0.7, "O25": -1.11}, "work_function_eV": {"clean": 5.29, "with_it": 4.41}, "d_band_centre_of_the_bonded_atoms_when_clean_eV": -1.46, "largest_move_of_a_slab_atom_Å": 0.26, "wavenumbers_cm-1": "47i 35 47 56 71 83 93 106 115 147 167 201 204 222 241 292 316 333 381 385 404 413 440 466 469 499 514 575 658 702 721 779 802 815 841 896 930 951 956 1012 1025 1072 1111 1131 1134 1154 1183 1207 1216 1240 1245 1299 1312 1324 1338 1355 1396 1418 1442 1566 1580 1710 1905 2323 2452 2782 2815 2882 2883 2898 2925 2936 2937 2976 3053", "structure_Å": "Ru1 0.00 0.00 2.11; C2 0.62 -2.48 2.48; H3 1.72 -2.35 2.46; C4 0.23 -3.83 2.05; H5 1.19 -4.45 1.99; C6 -0.73 -4.67 2.91; H7 -0.55 -5.73 2.66; H8 -0.37 -4.56 3.94; C9 -2.27 -4.47 2.90; H10 -2.72 -5.24 2.23; H11 -2.65 -4.73 3.91; C12 -2.83 -3.13 2.51; H13 -3.82 -3.13 2.00; C14 -2.43 -1.96 3.08; H15 -2.98 -1.04 2.86; C16 -1.39 -1.94 4.16; H17 -1.51 -2.86 4.76; H18 -1.61 -1.10 4.84; C19 0.08 -1.82 3.74; H20 0.73 -2.14 4.58; H21 0.37 -0.69 3.81; C22 -0.36 1.68 2.83; O23 -0.55 2.67 3.42; C24 2.01 0.20 1.95; O25 2.83 0.38 2.80; Ru(s) 1.59 -0.16 0.02; Ru(s) 0.11 2.15 0.04; Ru(s) 0.11 -2.50 0.26; Ru(s) -1.27 -0.16 -0.04; Ru(s) -2.60 -2.52 0.09"}}, "notes": ["Whatever has over nine atoms other than H is in a wider cell than the rest. Each energy is taken against its own cell's clean slab."], "notes_on_the_results": {"doubts": ["Ru(CO)2* has a ligand that touches its Ru only by another atom than the usual C, which is 2.55 Å away."]}, "run_times": ["a search for a fragment's poses with the learned potential PET-MAD (125 atoms): 1,151 s on 16 vCPUs (Intel Xeon).", "a search for a step's saddles with the learned potential PET-MAD (125 atoms): 4,469 s on 16 vCPUs (Intel Xeon).", "rev-vdW-DF2 search for a saddle and its ends in our DFT code, with the learned potential PET-MAD choosing the steps, 3 runs (125 atoms): 1,433 to 9,408 s each on 16 vCPUs (AMD EPYC, Intel Xeon).", "rev-vdW-DF2 relaxation of a slab in our DFT code (100 atoms): 82 s on 16 vCPUs (AMD EPYC).", "rev-vdW-DF2 single point on a slab in our DFT code, with a search for lower electronic states, 3 runs (100 to 125 atoms): 47 to 1,152 s each on 16 vCPUs (AMD EPYC).", "r²SCAN+rVV10 single point on a slab in our DFT code, with a search for lower electronic states, 2 runs (100 to 125 atoms): 266 to 1,308 s each on 16 vCPUs (AMD EPYC, Intel Xeon).", "optB88-vdW single point on a slab in our DFT code, with a search for lower electronic states, 2 runs (100 to 125 atoms): 78 to 217 s each on 16 vCPUs (AMD EPYC, Intel Xeon).", "RPBE single point on a slab in our DFT code, with a search for lower electronic states, 2 runs (100 to 125 atoms): 54 to 134 s each on 16 vCPUs (AMD EPYC, Intel Xeon).", "searches for saddles and their ends with a learned potential, and not DFT (125 atoms): 31 s on one shared H100.", "rev-vdW-DF2 relaxation of a held top in our DFT code, with the learned potential PET-MAD choosing the steps (125 atoms): 864 s on 16 vCPUs (Intel Xeon).", "rev-vdW-DF2 force constants of an adsorbate by finite differences in our DFT code, 5 runs (125 atoms): 1,030 to 3,273 s each on 16 vCPUs (AMD EPYC, Intel Xeon)."]}